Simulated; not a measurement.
{"formula": "Na5H29I2O24", "space_group": "P-1", "property": "effective masses", "method": {"name": "r²SCAN+rVV10 without spin–orbit coupling or phonons, as the bare bands' conductivity masses, averaged over each edge's carriers at 300 K", "program": "The DFT code and BoltzTraP2 26.3.1", "known_error": "We have no test on bands as narrow as its holes', whose masses depend strongly on the functional, and whose real carriers often hop as small polarons, while in our tests the electrons' masses of 12 semiconductors were 8% off HSE06's."}, "notes": ["A carrier's mass is the harmonic mean over directions.", "The distance to the next band is the least at one k-point, among the states within 0.1 eV of the edge.", "A density-of-states mass gives the effective density of states at 300 K, and can lie under the conductivity mass where a band isn't parabolic.", "Values are capped at 50 mₑ. A heavier mass is only rough, and the interpolation's noise can make it far too light.", "Coordinates of k are in the reciprocal axes of the conventional cell.", "The remaining notes are on the crystal's structure and ground state.", "The gap in r²SCAN+rVV10 is typically 20 to 30% too narrow, by our tests."], "caution": "The crystal's structure or ground state is in some doubt; see the notes after the results.", "values": {"electron_mass_mₑ": 1.5, "electron_masses_by_direction_mₑ": {"at 2° from c": 1.1, "normal to the ac plane": 1.6, "at 9° from a": 2.2}, "electron_mass_within_layers_mₑ": 1.4, "electron_density_of_states_mass_mₑ": 1.4, "effective_density_of_conduction_states_at_300_K_per_cm3": 4e+19, "conduction_bottom_at": "Γ", "distance_to_the_next_conduction_band_eV": 0.77, "hole_mass_mₑ": "over 50", "hole_masses_by_direction_mₑ": {"at 14° from [101]": "over 50", "at 14° from the normal to the ac plane": "over 50", "at 6° from [10−1]": "over 50"}, "hole_mass_within_layers_mₑ": "over 50", "hole_density_of_states_mass_mₑ": 23, "effective_density_of_valence_states_at_300_K_per_cm3": 2.8e+21, "valence_top_at": "zone-boundary point k = (0.5, 0.5, −0.5)", "distance_to_the_next_valence_band_eV": 0.22}, "structure": {"cell": {"a": 8.915, "b": 8.98, "c": 8.599, "alpha": 122.31, "beta": 97.62, "gamma": 95.81}, "sites": [["Na", "1a", 0, 0, 0], ["Na", "2i", 0.1064, 0.6096, 0.8489], ["Na", "2i", 0.3761, 0.3617, 0.6279], ["H", "1c", 0, 0.5, 0], ["H", "2i", -0.0781, 0.6844, 0.6276], ["H", "2i", 0.0433, 0.8227, 0.2141], ["H", "2i", 0.1634, 0.1737, 0.6748], ["H", "2i", 0.0769, 0.8027, 0.646], ["H", "2i", 0.1595, 0.3569, 0.8569], ["H", "2i", 0.1792, 0.5763, 0.1767], ["H", "2i", 0.2038, 0.933, 0.2544], ["H", "2i", 0.2775, 0.3231, 0.2654], ["H", "2i", 0.2533, 0.0944, 0.9203], ["H", "2i", 0.3017, 0.5278, 0.4208], ["H", "2i", 0.3457, 0.0791, 0.0766], ["H", "2i", 0.3966, 0.7431, 0.8099], ["H", "2i", 0.4295, 0.7112, 0.9696], ["H", "2i", 0.4366, 0.7469, 0.2437], ["I", "2i", 0.4056, 0.9532, 0.616], ["O", "2i", 0.0278, 0.7447, 0.7003], ["O", "2i", 0.1445, 0.2941, 0.7169], ["O", "2i", 0.1142, 0.4708, 0.0634], ["O", "2i", 0.107, 0.8687, 0.1598], ["O", "2i", 0.2128, 0.981, 0.6527], ["O", "2i", 0.256, 0.1208, 0.0464], ["O", "2i", 0.2811, 0.4086, 0.4001], ["O", "2i", 0.3813, 0.0329, 0.437], ["O", "2i", 0.3578, 0.7199, 0.4112], ["O", "2i", 0.3667, 0.6562, 0.8423], ["O", "2i", 0.4799, 0.2178, 0.8027], ["O", "2i", 0.476, 0.914, 0.7935]], "relaxed_in": "r²SCAN+rVV10", "starting_structure": "a calculated one from the Materials Project"}, "ground_state": {"method": "r²SCAN+rVV10", "program": "dft", "energy_above_hull_meV_per_atom": 26, "magnetic_order": "none"}, "notes_on_the_results": {"notes": ["The valence band comes within 0.02 eV of its top at Γ too.", "Holes, whose edge lies at the zone-boundary point k = (0.5, 0.5, −0.5): 220 mₑ at 14° from [101], 1200 at 14° from the normal to the ac plane and 1300 at 6° from [10−1], with a harmonic mean of 480. Within the layers the mass runs from 840 mₑ at 9° from b to 1300 at 7° from [10−1], with a harmonic mean of 1000. Their band comes within 0.02 eV of that edge at Γ, where the gap counts as direct. Their density-of-states mass, with all bands and valleys, is 23.0 mₑ. At the edge's own wavevector, the next band lies 0.23 eV lower. Among the states within 0.1 eV of the edge, that vertical distance falls to about 0.22 eV.", "The remaining notes are on the crystal's structure and ground state.", "The crystal's relaxation moved far from the starting structure."]}, "run_times": {"this_property": ["r²SCAN+rVV10 single point with band energies, 5 runs (60 atoms, 3×3×3 k-mesh): from 25 s (bands at 61 k-points) to 59 s (bands at 320 k-points) on 16 vCPUs (AMD EPYC), summing to 3.6 min.", "BoltzTraP2, band interpolation and Boltzmann transport (60 atoms, 4 bands, 340 irreducible k-points): 5 s on 4 vCPUs (AMD EPYC).", "Together these used 57 vCPU-minutes."]}}